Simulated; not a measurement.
{"formula": "Ca3CoScO6", "space_group": "R-3c", "property": "effective masses", "method": {"name": "r²SCAN+U without spin–orbit coupling or phonons, as the bare bands' conductivity masses, averaged over each edge's carriers at 300 K", "program": "The DFT code and BoltzTraP2 26.3.1"}, "notes": ["A carrier's mass is the harmonic mean over directions.", "The distance to the next band is the least at one k-point, among the states within 0.1 eV of the edge.", "Coordinates of k are in the reciprocal axes of the conventional cell.", "The remaining notes are on the crystal's structure and ground state.", "In a compound of low-spin Fe, Co or Ni without moments, the gap in r²SCAN+U can be too wide as well as too narrow."], "caution": "Some of these results are doubtful; see the notes after them.", "structure": {"cell": {"a": 9.146, "c": 10.512}, "sites": [["Ca", "18e", 0.3682, 0, 0.25], ["Co", "6b", 0, 0, 0], ["Sc", "6a", 0, 0, 0.25], ["O", "36f", 0.0232, 0.178, 0.3881]], "relaxed_in": "r²SCAN+U (U = 2.3 eV on Co)", "starting_structure": "a calculated one from the Materials Project"}, "values": {"electron_mass_mₑ": 7.5, "electron_masses_by_direction_mₑ": {"in the ab plane": 7.7, "along c": 7.2}, "electron_density_of_states_mass_mₑ": 20, "effective_density_of_conduction_states_at_300_K_per_cm3": 2.2e+21, "conduction_bottom_at": "near k = (0.4, 0, 0.57)", "distance_to_the_next_conduction_band_eV": 0.0, "hole_mass_mₑ": 3.0, "hole_masses_by_direction_mₑ": {"in the ab plane": 3.1, "along c": 2.8}, "hole_density_of_states_mass_mₑ": 2.8, "effective_density_of_valence_states_at_300_K_per_cm3": 1.2e+20, "valence_top_at": "Γ", "distance_to_the_next_valence_band_eV": 0.21}, "ground_state": {"method": "r²SCAN+U", "program": "dft", "energy_above_hull_meV_per_atom": 0, "magnetic_order": "none"}, "notes_on_the_results": {"on_the_method": {"known_error": "We have no test on bands as narrow as its electrons' and holes', whose masses depend strongly on the functional and the U, and whose real carriers often hop as small polarons."}}, "run_times": {"this_property": ["r²SCAN+U single point with band energies, 5 runs (22 atoms, 175 k-points): from 12 s (bands at 35 k-points) to 37 s (bands at 74 k-points) on 16 vCPUs, summing to 2.2 min.", "r²SCAN+U single point with band energies (22 atoms, 175 k-points, bands at 1 k-point): 16 s on 4 vCPUs (AMD EPYC).", "BoltzTraP2, band interpolation and Boltzmann transport (22 atoms, 10 bands, 287 irreducible k-points): 6 s on 4 vCPUs (Intel Xeon).", "Together these used 37 vCPU-minutes."]}}